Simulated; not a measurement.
{"property": "adsorption energy", "adsorbate": "SO2", "adsorbate_name": "sulfur dioxide", "adsorbate_formula": "O2S", "surface": "bare TiN(100)", "series": ["Adsorption of SO2 on the metals, nitrides and oxides that meet in selective deposition, changing the surface"], "definition": "The energy of the slab with one adsorbate, less those of the relaxed clean slab and the free adsorbate, so that a negative one means binding. It has no zero-point, thermal or spin–orbit term.", "method": "Plane-wave PAW DFT, with a dipole correction and Gaussian smearing of 0.2 eV, extrapolated to none. r²SCAN+rVV10 relaxed the slabs at a cutoff of 570 eV with a shifted 2×2 mesh, and their energies are single points with a Γ-centred 3×3 mesh. rev-vdW-DF2 and vdW-DF2 each relaxed the lowest structure and its references again, with no search of its own (so a looser form may be lower in it) and with the slab scaled to its own lattice, at 510 eV (570 for vdW-DF2). The free adsorbate is in a box, at Γ with 0.01 eV of smearing. The DFT code's cutoffs are the middle of a smooth edge, and its single points have its search for lower electronic states. The slab's runs have no spin.", "slab": "The slab was cut from the bulk crystal, with 4 atomic layers. The lowest 2 are held at the bulk's places. Its cell has 52 Ti and 52 N, and one adsorbate on one side, which is 0.86 per nm².", "search": "The learned potential PET-MAD with D3 and another learned potential proposed poses from 208 starts and 24 further moves. DFT took a few steps in 8 trials, and went on to relax 3. The search was for the whole molecule, and didn't look for its reactions, whose products may lie much lower. Starts were put in contact, so a barrier may lie between the gas and a structure here.", "known_errors": "Against 5 measured energies of small molecules on RuO₂, IrO₂ and TiN, r²SCAN+rVV10 failed our check. It missed them by 0.47 eV on average (41% of their mean), mostly binding too strongly. The other methods' errors in the energies were 31% in rev-vdW-DF2, 17% in vdW-DF2 and 36% in RPBE. None of those adsorbates had S. Against the RPA on its own structures, on Cu, Ru, Mo and TiN, r²SCAN+rVV10 bound molecules more strongly by 0.42 eV on average (44%, in 38 cases), and atoms and radicals by 0.45 eV (12%, in 17). rev-vdW-DF2 did so by 21% and 13%. In 70 random cases, two searches that were at least as thorough as this one differed by over 0.05 eV in five (by up to 1.2 eV, or about 50%), and in a sixth only one of them found a minimum with the molecule whole. So a lower structure is missed in a few per cent or more. In 25 cases, 1.3 to 2 times the area moved the energy by 0.02 eV on average (1%), and 0.19 at most. On ten metallic faces two more held layers moved CO's and O's energies by 0.06 eV on average (2%), and by 0.13 at most. ", "adsorption_energy_eV": {"r²SCAN+rVV10": -2.99, "rev-vdW-DF2": -2.51, "vdW-DF2": -2.55}, "agreement": "The 3 functionals agree on the sign. They span 0.48 eV, or 16% of r²SCAN+rVV10's value.", "log10_of_the_desorption_rate_per_s": {"about": "Only an estimate, which takes the binding energy for the barrier. Its prefactor of 1e16 per second is assumed, and could be off by two or three powers of ten. Each 0.1 eV of error in the energy is about another, and r²SCAN+rVV10 mostly binds too strongly, so the true rate is probably higher, and may lie outside the range. A reaction may come first.", "150 °C": {"r²SCAN+rVV10": -20, "range_over_the_functionals": [-20, -14]}, "300 °C": {"r²SCAN+rVV10": -10, "range_over_the_functionals": [-10, -6]}}, "in_r²SCAN+rVV10": {"geometry": {"about": "A bond here is a distance within 0.4 Å of the sum of two covalent radii, or 0.3 Å with H.", "binding": "2 of its O are each bonded to 1 Ti of the surface; its S is bonded to 1 Ti of the surface.", "bonds_to_the_surface": {"adsorbate O (which had bonds to 1 S) to surface Ti (which had 5 N among its neighbours)": {"ang": [2.03, 2.03], "bond_index_ICOBI": [0.59, 0.59]}, "adsorbate S (which had bonds to 2 O) to surface Ti (which had 5 N among its neighbours)": {"ang": [2.59], "bond_index_ICOBI": [0.46]}}, "height_of_its_lowest_O_over_the_outermost_N_and_Ti_ang": 2.04, "its_most_changed_bonds_free_and_adsorbed_ang": {"S–O": [[1.437, 1.6], [1.437, 1.599]]}, "angles_free_and_adsorbed_deg": {"at its bonded S": [[119.1], [110.0]]}, "largest_move_in_the_slab_but_for_H_ang": {"Ti": 0.26}, "shortest_distance_to_its_periodic_images_ang": 8.22}, "parts_of_the_energy_eV": {"straining_the_slab": 1.35, "straining_the_adsorbate": 1.25, "joining_the_two_in_those_shapes": -5.59}, "rVV10's_term_within_the_whole_eV": -0.27, "bader_charges_e": {"net_on_the_adsorbate's_atoms": -1.23, "at_its_closest_bonds_before_and_after": {"adsorbate O (which had bonds to 1 S)": [-1.23, -1.24], "adsorbate S (which had bonds to 2 O)": [2.46, 1.26], "surface Ti (which had 5 N among its neighbours)": [1.84, 2.0]}}, "dipole_of_the_free_adsorbate_debye": 1.56, "work_function_clean_and_covered_eV": [2.78, 3.74], "d_band_centre_of_the_clean_site_from_the_fermi_level_eV": {"Ti": 0.83}, "vibrations": {"about": "Harmonic and unscaled. The slab is fixed but for atoms bonded to the adsorbate (unless 6.5 or more times as heavy as their partner), so some modes are partly the slab's. The zero-point change is with all of it fixed. The adsorbed list has only modes with over 12% of their kinetic energy on the adsorbate. Modes against the surface are rough, and those under 100 cm⁻¹ aren't listed.", "free_per_cm": [1369, 1166, 519], "adsorbed_per_cm": [767, 762, 441, 413, 367, 320, 269, 235, 196, 195, 175, 135, 121], "change_of_zero_point_energy_on_adsorption_eV": 0.03}, "other_relaxed_structures": [{"binding": "2 of its O are each bonded to 1 Ti of the surface.", "closest_bonds": ["adsorbate O (which had bonds to 1 S) to surface Ti (which had 5 N among its neighbours), 1.92 Å", "adsorbate O (which had bonds to 1 S) to surface Ti (which had 5 N among its neighbours), 1.92 Å"], "energy_from_the_same_zero_eV": -2.9}], "structure": {"about": "In Å, from the slab's nearest atom, with z along the outward normal.", "cell_ang": [[10.77, 0.0, 0.0], [0.0, 10.77, 0.0], [0.0, 0.0, 23.0]], "adsorbate": ["O -0.24 0.71 1.88", "S -1.36 1.82 2.14", "O -0.76 3.28 1.88"], "nearest_atoms_of_the_slab": ["Ti 0.00 0.00 0.00", "Ti -0.80 4.04 0.00", "N -0.38 2.02 -0.34", "Ti -2.51 1.60 -0.18", "N -2.91 3.68 -0.13", "N -2.08 -0.48 -0.13", "N 1.26 4.50 -0.11", "N 2.08 0.37 -0.11", "Ti 1.68 2.44 -0.27", "N -1.24 6.14 -0.09", "N 0.41 -2.12 -0.09"]}}, "as_the_other_functionals_relaxed_it": {"rev-vdW-DF2": {"lattice_longer_by_percent": 0.1, "bond_from_its_O_to_Ti_ang": 2.04}, "vdW-DF2": {"lattice_longer_by_percent": 2.5, "bond_from_its_O_to_Ti_ang": 2.04}}, "orbital_levels_from_the_vacuum_eV": {"about": "An empty level within 1.2 eV of the vacuum is left out.", "r²SCAN+rVV10": {"free_adsorbate": {"highest_filled": -8.32, "lowest_empty": -4.34}}}, "runs_below": "They are those on the slab with its adsorbate, and any that ran out of memory. The references' had like inputs, and are left out with their warnings. The first steps were stopped after six on purpose, which the DFT code can call a failure.", "run_times": ["relaxations with a learned potential, and not DFT (107 atoms): 24 s on one shared H100.", "search for poses with the learned potential PET-MAD-S 1.6.0 and D3 (107 atoms): 442 s on 16 vCPUs (Intel Xeon).", "r²SCAN+rVV10 first steps from several poses in the DFT code, 2 runs (107 atoms): 557 to 1,147 s each on 8 vCPUs (AMD EPYC, Intel Xeon).", "r²SCAN+rVV10 relaxation, 2 runs (107 atoms): 112 to 150 s each on 8 vCPUs (AMD EPYC).", "r²SCAN+rVV10 forces at displaced structures, for vibrations, in the DFT code (107 atoms): 1,711 s on 8 vCPUs (AMD EPYC).", "run in the DFT code that needed more memory: 402 s on 8 vCPUs (AMD EPYC).", "r²SCAN+rVV10 single point (107 atoms): 491 s on 16 vCPUs (Intel Xeon).", "r²SCAN+rVV10 single point (107 atoms): 341 s on 8 vCPUs (AMD EPYC).", "rev-vdW-DF2 relaxation (107 atoms): 92 s on 8 vCPUs (AMD EPYC).", "rev-vdW-DF2 single point (107 atoms): 83 s on 8 vCPUs (AMD EPYC).", "vdW-DF2 relaxation (107 atoms): 150 s on 8 vCPUs (AMD EPYC).", "vdW-DF2 single point (107 atoms): 129 s on 8 vCPUs (AMD EPYC)."]}